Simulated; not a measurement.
{"formula": "HgCd3Te4", "space_group": "P-43m", "property": "point defect", "of": {"defect": "Te on Hg's site"}, "method": {"name": "r²SCAN+rVV10 supercell at one k-point, searched from several starting structures in PBEsol, corrected for its size, and set against HSE06's band edges", "program": "VASP 6.6.1, with our DFT code for the band edges and the permittivity, and pydefect 0.10.1 for the correction", "known_error": "This sort of defect wasn't checked systematically, but donors' levels deeper than 0.1 eV were 0.4 eV from measured ones on average, and anion vacancies' 0.6 eV; formation energies were 0.5 eV off for Schottky and Frenkel pairs, nearly all in halides, and a like calculation of neutral oxygen vacancies was 0.8 eV off."}, "notes": ["Charges from +4 to −2 were calculated, in a supercell of 48 atoms whose images lie 11.3 Å apart. There, at one mean-value k-point, away from Γ, VASP relaxed 24 defect structures with PBEsol, and then, with r²SCAN+rVV10, the best at each charge that the defect held. A relaxation stops, often at its first step in the second functional, once it is predicted to gain under 4 meV more in the first or 8 meV in the second, and that gain is counted. One that runs out of steps may have up to 50 meV left. The size correction (after Kumagai and Oba) uses a static permittivity of 13.2.", "The remaining notes are on the crystal's structure and ground state.", "The ground state's two gaps alone don't show whether spin–orbit coupling has inverted the bands.", "Without spin–orbit coupling, a narrow gap in r²SCAN+rVV10 of a compound of Sb, Te, Hg or Tl can be too wide as well as too narrow.", "With spin–orbit coupling a gap in r²SCAN+rVV10 is usually too narrow, unless the bands are inverted, so it needn't be nearer the real one than the gap without."], "caution": "Some of these results are doubtful; see the notes after them.", "values": {"host_band_gap_eV": 1.12, "stable_charges": [2, 1, 0], "transition_levels": [{"charges": "+2/+1", "above_valence_band_eV": 0.14, "below_conduction_band_eV": 0.98}, {"charges": "+1/0", "above_valence_band_eV": 0.36, "below_conduction_band_eV": 0.76}], "formation_energy_with_fermi_level_at_valence_band_top_eV": {"+2": 1.01, "+1": 1.15, "0": 1.51, "-1": 2.68, "-2": 3.88}, "formation_energy_with_fermi_level_in_mid_gap_eV": 1.51, "growth_for_these_energies": {"favours_the_defect": "most", "chemical_potentials_from_elements_at_0_K_eV": {"Te": 0.0, "Hg": -0.32}, "in_equilibrium_with": ["elemental Te", "solid CdTe from the Materials Project"]}, "opposite_growth": {"chemical_potentials_from_elements_at_0_K_eV": {"Te": -0.32, "Hg": 0.0}, "in_equilibrium_with": ["elemental Hg", "solid CdTe from the Materials Project"], "adds_to_formation_energy_eV": 0.65}, "unpaired_electrons": {"+2": 0, "+1": 1, "0": 0}, "capture_of_a_carrier": {"charge_before": 1, "captures": "electron", "zero_phonon_line_eV": 0.76, "relaxation_energy_eV": 0.46, "mean_phonon_energy_meV": 13, "huang_rhys_factor": 34.6, "classical_barrier_to_nonradiative_capture_eV": 0.05, "emission_peak_if_radiative_eV": null, "emission_width_at_300_K_eV": null}}, "structure": {"cell": {"a": 6.519}, "sites": [["Hg", "1a", 0, 0, 0], ["Cd", "3c", 0, 0.5, 0.5], ["Te", "4e", 0.2506, 0.2506, 0.2506]], "relaxed_in": "r²SCAN+rVV10", "starting_structure": "an ordered model of a disordered alloy, made by putting other elements into a structure from the Materials Project or the Crystallography Open Database and relaxing it with the learned potential PET-OMat"}, "ground_state": {"method": "r²SCAN+rVV10", "program": "our DFT code", "energy_above_hull_meV_per_atom": 4, "magnetic_order": "none"}, "notes_on_the_results": {"notes": ["Aligned by the mean electrostatic potential, HSE06's valence-band top lies 0.21 eV below r²SCAN+rVV10's, and its conduction-band bottom 0.21 eV above r²SCAN+rVV10's, whose gap is 0.70 eV with the supercell's settings. These values leave out spin–orbit coupling, which narrows the ground state's gap by 0.26 eV. Unless it is said below, a deep level stays put while those edges move, so its depth changes by that edge's shift.", "No negative state was found to be stable in the gap (though the crossing (0/−1) lies only 0.05 eV inside the conduction band).", "At a charge of +2, it has 4 Te at 2.95 to 2.99 Å, where Hg had 4 Te at 2.83 Å. At a charge of +1, with one unpaired electron and 81% of the atoms' spin on two Te, it has 4 Te at 2.93 to 3.38 Å, where Hg had 4 Te at 2.83 Å, and lies 0.6 Å off the site. At a charge of 0, it has 3 Te at 2.91 to 2.96 Å, where Hg had 4 Te at 2.83 Å, and lies 1.0 Å off the site.", "At a charge of −2 it or the atoms near it can rearrange, but the best such structure that was found misses being stable by 0.13 eV where it comes nearest: it has 1 Cd at 2.81 Å and 2 Te at 2.86 to 3.12 Å, where Hg had 4 Te at 2.83 Å, and lies 1.7 Å off the site, and one Te atom has moved 1.3 Å away from the defect's site.", "These energies put the crystal 4 meV per atom above its competing phases of other formulas, which is within the functional's error, so it is taken as level with them, which narrows the chemical potentials' range or fixes them.", "At a charge of +1 the defect can capture an electron from the conduction-band bottom, which frees 0.76 eV. The atoms then move, by 6.2 amu^½ Å in mass-weighted distance, and give 0.46 eV to phonons, so the emission peaks at 0.30 eV. Of that relaxation, 0.06 eV is the correction for the cell's size, mostly for the ions' polarisation beyond it. The motion and its forces are only those within the cell. By the forces that set off that motion, the phonons' mean energy is 13 meV, and so the Huang–Rhys factor is 35. That makes the band 0.18 eV wide at half its height in the cold, and 0.37 eV at 300 K. The two states' parabolas cross 0.05 eV up, which is the classical barrier to capture without light. Any error in HSE06's gap passes into these energies. Stiff modes rule the phonons' mean energy, so the Huang–Rhys factor is a lower bound. By these energies so much of what the capture frees goes to phonons that it would hardly give light, so its peak and width are only for information. In our tests in GaN, this method's emission peaks were 0.15 to 0.9 eV too low.", "That near the valence-band top, and at so high a charge, (+2/+1) may not lie in the gap at all, given the error of the correction for the cell's size.", "The level (+2/+1) lies inside r²SCAN's own valence band, and would leave the gap if it moved with that edge to HSE06's. The charge +1 is stable by only 0.11 eV, which is within this method's error, so it may not be stable at all. Places off the site weren't searched at a charge of +4, and so small an ion may lie lower at one. Only the nearest neighbours are listed, so longer bonds may be left out.", "Another form of this crystal is 1 meV per atom lower, so this one may be unstable to a distortion that this supercell can't hold."]}, "run_times": {"this_property": ["Our DFT code, r²SCAN single point, 2 runs (8 atoms): 6 s (32 k-points) and 10 s (128 k-points) on 4 vCPUs (AMD EPYC).", "Our DFT code, r²SCAN single point with band energies, 3 runs (8 atoms, 5×5×5 k-mesh): from 9 s (bands at 2 k-points) to 16 s (bands at 36 k-points) on 4 vCPUs (AMD EPYC), summing to 35 s.", "Our DFT code, HSE06 single point (8 atoms, 54 k-points): 28 s on 16 vCPUs (AMD EPYC).", "Our DFT code, r²SCAN DFPT Γ-point phonons, permittivity and Born charges with their ground state (8 atoms, 128 k-points, 128-point k-mesh for the density and further k-points of its own for the field's response): 70 s on 16 vCPUs (AMD EPYC).", "pydefect, finite-size charge corrections, 24 runs: 2 to 3 s each on 4 vCPUs, summing to 59 s.", "Its runs, timed or not, include those on the perfect crystal, and any on an element, but not those behind its hull of competing phases."]}}